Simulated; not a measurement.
{"formula": "YMgSi", "space_group": "Pnma", "property": "relaxed structure and formation energy", "method": {"name": "r²SCAN", "program": "dft", "known_error": "On alloys and other crystals with few anions or none in our tests, it missed measured formation enthalpies by 0.05 eV per atom and volumes by 1.5% on average. Its competing phases and elements may have used any of our builds. Put on one zero, their energies agreed within 0.13 meV per atom in nine of ten, but about one magnetic run in fifty ended in another state."}, "notes": ["A learned potential took the relaxation's first steps, and DFT finished it. No distortion of lower symmetry was looked for, except any that an order of spins or orbitals brings, so the crystal may be unstable against one.", "The hull is built from a list of measured and predicted phases of these elements, in the same method. Most of those were relaxed by a learned potential and then loosely by DFT, which in a few left the potential's cell as it was.", "In our tests the cohesive energies of 22 transition metals missed by 0.4 eV per atom on average, and a compound carries its elements' errors in proportion.", "The states at the Fermi level are averaged over about 0.1 eV.", "The formation energy is relative to hcp Y (ferromagnetic in r²SCAN, unlike the real metal; the moments lower that metal by about 40 meV per Y atom), hcp Mg and diamond Si.", "Our list of phases has no other structure of this formula, so none was compared."], "caution": "Some of these results are doubtful; see the notes after them.", "values": {"formation_energy_eV_per_atom": -0.591, "energy_above_hull_meV_per_atom": 64, "cohesive_energy_eV_per_atom": 4.09, "band_gap_eV": 0.0, "states_at_fermi_level_per_eV_per_atom": 0.49, "unenhanced_sommerfeld_coefficient_mJ_per_K2_per_mol_of_atoms": 1.16, "density_g_per_cm3": 3.63, "volume_Å3_per_atom": 21.57, "magnetic_order": "ferromagnetic", "kind_of_order_is_decided_in_this_method": true, "net_moment_μB_per_formula_unit": 0.48, "dimensions_of_bonding": 3, "is_polar": false, "nearest_neighbours_Å": {"Mg–Si": 2.72, "Y–Si": 3.0}, "neighbours": {"Y": "5 Si (2 at 3.00, 1 at 3.06 and 2 at 3.11 Å), 6 Mg (2 at 3.30, 2 at 3.34 and 2 at 3.41 Å) and 2 Y at 3.66 Å", "Mg": "4 Si (2 at 2.72, 1 at 2.78 and 1 at 2.84 Å), 2 Mg at 3.11 Å and 6 Y (2 at 3.30, 2 at 3.34 and 2 at 3.41 Å)", "Si": "4 Mg (2 at 2.72, 1 at 2.78 and 1 at 2.84 Å) and 5 Y (2 at 3.00, 1 at 3.06 and 2 at 3.11 Å)"}, "lowest_mixture_of_other_formulas": [{"formula": "Y2MgSi2", "space_group": "P4/mbm", "share_of_atoms": 0.833, "formation_energy_eV_per_atom": -0.786, "structure_is_from": "the Materials Project"}, {"formula": "Mg", "share_of_atoms": 0.167}], "energy_above_that_mixture_meV_per_atom": 64}, "structure": {"cell": {"a": 7.175, "b": 4.211, "c": 8.566}, "sites": [["Y", "4c", 0.029, 0.25, 0.1731], ["Mg", "4c", 0.1429, 0.25, 0.5598], ["Si", "4c", 0.2634, 0.25, 0.8751]], "relaxed_in": "r²SCAN", "before_relaxation": {"source": "a calculated one from the Alexandria database", "space_group": "Pnma", "cell": {"a": 7.139, "b": 4.226, "c": 8.587}, "sites": [["Y", "4c", 0.03, 0.25, 0.1744], ["Mg", "4c", 0.1431, 0.25, 0.5601], ["Si", "4c", 0.2613, 0.25, 0.8756]]}}, "notes_on_the_results": {"notes": ["DFT often gives a metal weak moments that the real one lacks, so this one's may not be real."]}, "run_times": {"relaxation_and_ground_state": ["The learned potential PET-MAD, first guess at the structure, which DFT may not use (12 atoms): 9 s on 4 vCPUs (AMD EPYC).", "r²SCAN single point, 3 runs (12 atoms): from 8 s (168 k-points, light settings) to 16 s (320 k-points) on 4 vCPUs (AMD EPYC), summing to 38 s.", "r²SCAN single point, 12 runs (spin-polarised): from 9 s (12 atoms, 192 k-points, light settings) to 28 s (24 atoms, 90 k-points, light settings) on 16 vCPUs (AMD EPYC), summing to 4.1 min.", "r²SCAN relaxation, 3 runs (12 atoms): from 10 s (144 k-points, 5 steps) to 24 s (144 k-points, spin-polarised, 6 steps) on 16 vCPUs (AMD EPYC), summing to 47 s.", "r²SCAN single point with band energies (12 atoms, 320 k-points, bands at 186 k-points, spin-polarised): 32 s on 16 vCPUs (AMD EPYC).", "Together these used 89 vCPU-minutes."]}}